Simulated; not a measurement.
{"formula": "BaCeZn2Si2", "space_group": "P-3m1", "property": "magnetic ground state among collinear orders", "method": {"name": "r²SCAN", "program": "dft", "known_error": "On compounds of Ce, Yb and the actinides in our tests, it told rightly whether a magnet has a net moment or is an antiferromagnet in 29 of 41, and gave moments to 30 of 43 that have no magnetic order. Its competing phases and elements may have used any of our builds. Put on one zero, their energies agreed within 0.13 meV per atom in nine of ten, but about one magnetic run in fifty ended in another state."}, "notes": ["The moments are spins alone, and a site's is that within a sphere whose radius is about 0.4 of its atom's shortest bond.", "r²SCAN leaves the 4f electron of trivalent Ce at the Fermi level, which can make an insulator a metal. A partly filled 4f shell has several states in r²SCAN, and a calculation can end in one that is up to 0.1 eV per atom above the lowest.", "r²SCAN can give a metal moments that are too large, or that the real one lacks, and can choose the wrong order.", "The moment on Ce is the spin alone, without the orbital moment, which opposes the spin and is usually larger."], "caution": "Some of these results are doubtful; see the notes after them.", "values": {"magnetic_order": "antiferromagnetic", "kind_of_order_is_decided_in_this_method": false, "net_moment_μB_per_formula_unit": 0.0, "site_moments_μB": {"Ce": [0.96, -0.96]}, "list_of_orders": [{"order": "parallel spins", "energy_meV_per_magnetic_atom": 0}, {"order": "the ground state's order (spins opposed in 2/3 of the Ce–Ce pairs at 4.25 Å, 1/3 at 7.36 Å and all at 9.24 Å)", "energy_meV_per_magnetic_atom": 0.5}, {"order": "spins opposed in 2/3 of the Ce–Ce pairs at 4.25 Å, 2/3 at 7.36 Å and none at 9.24 Å", "energy_meV_per_magnetic_atom": 0.9}, {"order": "spins opposed in 2/3 of the Ce–Ce pairs at 4.25 Å, 2/3 at 7.36 Å and all at 9.24 Å", "energy_meV_per_magnetic_atom": 1.0}]}, "structure": {"cell": {"a": 4.251, "c": 9.236}, "sites": [["Ba", "1a", 0, 0, 0], ["Ce", "1b", 0, 0, 0.5], ["Zn", "2d", "1/3", "2/3", 0.2786], ["Si", "2d", "1/3", "2/3", 0.7229]], "relaxed_in": "r²SCAN", "starting_structure": "a calculated one from the Open Quantum Materials Database"}, "ground_state": {"method": "r²SCAN", "program": "dft", "energy_above_hull_meV_per_atom": 0}, "notes_on_the_results": {"notes": ["By their coarse meshes of k-points, the list's energies can be several meV off.", "The magnetic order is undecided, since the lowest states are too close to rank with confidence. One of them has a net moment of 1.3 μB per formula unit, and the values are for another. Spins are opposed in 2/3 of the Ce–Ce pairs at 4.25 Å.", "This is the lowest state found from six collinear starts. The list's distances and energies, per Ce, are from rougher runs with fewer k-points, on the structure relaxed from parallel spins. With the full k-points, and relaxed only where that promised a gain, this state lies 0.8 meV per Ce below parallel spins. Relaxing this order promised next to no gain, so its structure is the one to which the parallel start relaxed. The list leaves out further states, from +1.2 up."]}}